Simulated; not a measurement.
{"formula": "Ge", "space_group": "Fd-3m", "property": "the elastic constants, and the bulk, shear and Young's moduli", "method": {"name": "small strains, starting from the crystal as relaxed in LDA", "program": "our DFT code", "run_in": "LDA", "as_run": ["Our DFT code strained the relaxed crystal, in LDA."], "in_general": "The cell is strained slightly along each independent direction, its atoms are relaxed, and the elastic constants are read from the stresses, in the ground state's own method and magnetic order. The moduli are Hill's means for a dense polycrystal at 0 K. They say how a perfect crystal gives at first, and nothing of when it yields or breaks. Our DFT code, VASP or ABINIT gives the forces and stresses, and our own scripts fit the constants to them. Outside our DFT code they also relax the atoms, and they correct VASP's stress for its cutoff."}, "notes": ["Our DFT code strained the relaxed crystal, in LDA."], "structure": {"origin_choice": 2, "cell": {"a": 5.622}, "sites": [["Ge", "8a", 0.125, 0.125, 0.125]], "relaxed_in": "LDA", "starting_structure": "a measured one from the Crystallography Open Database"}, "values": {"bulk_modulus_in_GPa": 72, "shear_modulus_in_GPa": 51, "Young's_modulus_in_GPa": 124}, "notes_on_the_results": {"notes": ["Elastic constants in GPa (atoms relaxed under strains of about 2%): C₁₁ = 122, C₁₂ = 46.9, C₄₄ = 63.5.", "A polycrystal, by Hill's mean: bulk modulus 71.8 GPa, shear modulus 51.3 GPa, Young's modulus 124 GPa, Poisson's ratio 0.21."]}, "run_times": {"this_calculation": ["Our DFT code, LDA relaxation in a fixed cell for the elastic constants, 2 runs (2 atoms, 21×21×21 k-mesh, 3 steps): 13 to 77 s each on 16 vCPUs (Intel Xeon)."]}}